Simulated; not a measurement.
{"formula": "LaAu3In7", "space_group": "R-3c", "property": "optical response and colour of a metal", "method": {"name": "r²SCAN", "program": "dft", "known_error": "In our tests on 21 metals, its reflectance near 633 nm missed the measured one by 4 percentage points in the median, but by 19 to 28 in copper, TiN and AuAl₂, and in an earlier test by 38 in VN."}, "notes": ["The spectrum is that of independent particles, without local fields or spin–orbit coupling. The free electrons' damping isn't calculated, but taken as 0.1 eV. The transitions between bands are smeared by 0.1 eV, and their lifetimes, which would smooth peaks and dips, are left out.", "A reflectance is a flat surface's at normal incidence, and the colour is that of its mirror reflection in daylight. They and ε are means over polarisations. The film is free-standing and has that mean ε, and the sunlight is AM1.5G. The sphere is far smaller than the wavelength, and a value for a range is a mean over photon energy. The dip is the lowest clear local minimum from 390 to 750 nm, and its place is only rough.", "r²SCAN puts the filled d bands of Au too high, so any transitions from them begin too low, in a true metal by some tenths of an eV. r²SCAN misplaces the f levels of La, so the transitions from or to them are unreliable.", "The lowest plasmon is taken as the first energy at which ε₁ rises through zero with an ε₂ under 2, or under 5 if that zero is sharp. The strongest peak of energy loss can lie far higher. Over 8 eV ε₁ often grazes zero, so the plasmon can be many eV wide, and another zero could have counted. Its energy hasn't been tested against measurement."], "structure": {"cell": {"a": 8.868, "c": 22.636}, "sites": [["La", "6b", 0, 0, 0], ["Au", "18e", 0.3181, 0, 0.25], ["In", "6a", 0, 0, 0.25], ["In", "36f", 0.0133, 0.2132, 0.1349]], "relaxed_in": "r²SCAN", "starting_structure": "a guess, made by putting other elements into a known structure and scaling its cell"}, "values": {"unscreened_plasma_energy_of_free_electrons_eV": 3.44, "least_unscreened_plasma_energy_over_polarisations_eV": 2.16, "polarisation_of_plasmon_and_onset": "across c", "lowest_plasmon_eV": 11.08, "interband_onset_eV": null, "reflectance_percent": {"450 nm": 65, "550 nm": 67, "633 nm": 68, "650 nm": 69}, "permittivity_at_633_nm": {"ε1": -12, "ε2": 29}, "dip_in_reflectance": {"wavelength_nm": 420, "reflectance_percent": 64}, "interband_ε2": {"0.5 eV": 64, "0.75 eV": 78, "1 eV": 74, "1.25 eV": 55, "1.5 eV": 44, "2 eV": 28, "3 eV": 16, "5 eV": 3.7}, "plasmonic_quality_−ε1/ε2_at_633_nm": 0.4, "colour_CIELAB": {"L*": 86, "a*": -1, "b*": 1, "C*": 1}, "sunlight_absorbed_by_an_opaque_piece_percent": 31, "daylight_through_a_10_nm_film_percent": 15, "width_of_hyperbolic_range_eV": 0.0, "absorption_of_a_small_sphere_in_water_um2_per_um3": {"400 to 700 nm": 11, "700 to 1350 nm": 2.8}, "mean_interband_ε2_from_800_to_2500_nm": 64}, "ground_state": {"method": "r²SCAN", "program": "dft", "energy_above_hull_meV_per_atom": 12, "magnetic_order": "none"}, "notes_on_the_results": {"notes": ["The free electrons' plasma energy is 3.44 eV (3.9 across c and 2.2 along c). The plasmon is given for light polarised across c, where the crystal conducts best. That polarisation's ε₁ first rises through zero at 0.56 eV, but with an ε₂ of 82 that is too damped to count as a plasmon. The lowest zero that is sharp, or has little loss, is the plasmon at 11.08 eV.", "Up to 8 eV, the mean ε₂ of the transitions between bands has a local peak of 78 at 0.8 eV. For light polarised across c, the ε₂ of the transitions between bands is already over 1 at 0.3 eV, the lowest energy that is looked at, so no onset is given. A clear window, in which it stays under 1 just above the plasmon, is looked for only where the plasmon lies under 5 eV.", "At 633 nm, depending on the polarisation, it reflects 70% across c and 65% along c, a contrast of 5 points.", "The absorption of a small sphere of it in water has no strong, clear peak between 0.5 and 5 eV, but rises to 117 μm² per μm³ by 5 eV. The sphere's plasmon needs ε₁ near −3.5 and a small ε₂.", "From 0.86 eV to 1.67 eV, ε₁ is negative for one polarisation and positive for another, and that is the widest of several such stretches. But to count as hyperbolic it has to be larger in size than ε₂ in both, and no such range is 0.05 eV wide. Within that stretch it comes nearest at 1.36 eV, where ε is −19 + 49i across c and 8.3 + 49i along c."]}, "run_times": {"this_property": ["r²SCAN single point with independent-particle optics (22 atoms, 5×5×5 k-mesh, 327 bands, k·p interpolation between the k-points): 2.0 min on 16 vCPUs (Intel Xeon)."]}}